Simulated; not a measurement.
{"formula": "C", "crystal": "diamond", "space_group": "Fd-3m", "property": "how much a point defect lowers the lattice thermal conductivity", "of": {"defect": "As on C's site", "site": "8a (0.125, 0.125, 0.125)", "charge": 0, "unpaired_electrons": 1, "masses_amu": {"As": 74.9, "C": 12.0}, "1e20_per_cm3_as_percent_of_the_atoms": 0.056}, "method": {"programs": "VASP 6.6.1, with our own scripts for the relaxations and force constants", "steps": ["The defect's spin and starting structure were taken from a separate search of ours in VASP, among several structures.", "The aim was to relax it in r²SCAN in supercells of 64 and 216 sites, and in HSE06 and PBEsol in 64, and to take its force constants from moving the nearby atoms by ±0.02 Å, for its scattering of phonons. The runs have a cutoff of 420 eV and one k-point, away from Γ, but for r²SCAN's relaxation in the small supercell, which has 4 symmetric ones."], "sites_in_the_supercells": {"small": 64, "large": 216}}, "no_result": "Relaxed in r²SCAN, in the small supercell with 4 symmetric k-points, its highest filled level lies only 0.09 eV below the lowest empty one of that spin. Its vibrations would then mix those levels, which force constants don't describe.", "structure": {"host": {"cell_in_Å": {"r²SCAN": {"a": 3.561}, "HSE06": {"a": 3.543}, "PBEsol": {"a": 3.555}}, "sites_in_r²SCAN": [["C", "8a", 0.125, 0.125, 0.125]], "origin_choice": 2, "starting_structure": "a measured one from the Crystallography Open Database"}}, "run_times": ["r²SCAN relaxation in VASP (64 atoms): 389 s on 32 vCPUs (AMD EPYC)."]}